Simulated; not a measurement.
{"formula": "ScBO3", "space_group": "R-3c", "property": "Seebeck coefficient against doping and temperature", "of": {"carriers": "holes"}, "method": {"name": "Boltzmann equation at a constant relaxation time, on r²SCAN's bands with spin–orbit coupling", "program": "The DFT code and BoltzTraP2 26.3.1"}, "notes": ["BoltzTraP2 interpolated the bands from 174 k-points that symmetry leaves distinct, and misses further points near the edges by about 1 meV.", "Each mass is that of one parabolic band with as many holes and the same conductivity or Seebeck coefficient.", "The values without an axis are for grains of all orientations side by side.", "While one sign of carrier conducts, the coefficient depends on how the relaxation time changes with energy, and not on its length. The second set of values has scattering in proportion to the density of states, which in doped crystals missed measurements by more, nearly always falling short, and sometimes had the wrong sign.", "Doping only moves the Fermi level in the static crystal's bands, which is crude at 10²¹ per cm³. Phonon drag and polarons are left out, and whether the crystal can be so doped or so heated isn't calculated.", "The remaining notes are on the crystal's structure and ground state.", "The gap in r²SCAN is typically 20 to 30% too narrow, by our tests."], "caution": "Some of these results are doubtful; see the notes after them.", "values": {"net_doping_per_cm3": [1e+18, 1e+19, 1e+20, 1e+21], "seebeck_coefficient_microvolt_per_K": {"300 K": [771, 573, 376, 189], "600 K": [853, 655, 457, 261], "900 K": [890, 692, 493, 296]}, "seebeck_coefficient_with_scattering_by_density_of_states_microvolt_per_K": {"300 K": [698, 500, 304, 129], "600 K": [811, 613, 415, 226], "900 K": [871, 673, 475, 281]}, "seebeck_coefficient_by_axis_microvolt_per_K": {"a": {"300 K": [774, 576, 378, 190], "600 K": [851, 652, 454, 258], "900 K": [885, 687, 489, 291]}, "c": {"300 K": [760, 562, 366, 184], "600 K": [864, 666, 468, 274], "900 K": [907, 709, 511, 314]}}, "conductivity_over_relaxation_time_1e18_per_ohm_m_s": {"300 K": [0.01, 0.1, 1.0, 9.5], "600 K": [0.0075, 0.075, 0.75, 7.2], "900 K": [0.0062, 0.062, 0.62, 6.0]}, "conductivity_over_relaxation_time_by_axis_1e18_per_ohm_m_s": {"a": {"300 K": [0.013, 0.13, 1.3, 12], "600 K": [0.0092, 0.092, 0.92, 8.8], "900 K": [0.0074, 0.074, 0.74, 7.2]}, "c": {"300 K": [0.0058, 0.058, 0.57, 5.0], "600 K": [0.0042, 0.042, 0.42, 4.0], "900 K": [0.0037, 0.037, 0.37, 3.6]}}, "fermi_level_below_the_valence_band_top_eV": {"300 K": [-0.17, -0.11, -0.05, 0.02], "600 K": [-0.4, -0.28, -0.16, -0.04], "900 K": [-0.65, -0.47, -0.29, -0.11]}, "conductivity_mass_in_electron_masses": {"300 K": [2.7, 2.7, 2.7, 3.0], "600 K": [3.7, 3.7, 3.8, 3.9], "900 K": [4.5, 4.5, 4.6, 4.7]}, "seebeck_mass_in_electron_masses": {"300 K": [8.6, 8.6, 8.6, 8.7], "600 K": [8.1, 8.1, 8.1, 8.0], "900 K": [7.2, 7.2, 7.2, 7.1]}, "highest_power_factor_over_relaxation_time_1e10_W_per_m_K2_s": {"300 K": 34, "600 K": 49, "900 K": 53}, "doping_at_that_power_factor_per_cm3": {"300 K": 1e+21, "600 K": 1e+21, "900 K": 1e+21}, "seebeck_coefficient_at_that_power_factor_microvolt_per_K": {"300 K": 189, "600 K": 261, "900 K": 296}, "gap_of_these_bands_eV": 4.8}, "structure": {"cell": {"a": 4.763, "c": 15.302}, "sites": [["Sc", "6b", 0, 0, 0], ["B", "6a", 0, 0, 0.25], ["O", "18e", 0.2893, 0, 0.25]], "relaxed_in": "r²SCAN", "starting_structure": "a measured one from the Crystallography Open Database"}, "ground_state": {"method": "r²SCAN", "program": "dft", "energy_above_hull_meV_per_atom": 0, "magnetic_order": "none"}, "notes_on_the_results": {"notes": ["The bands have a gap of 4.80 eV, against a gap of 4.81 eV without spin–orbit coupling.", "Within 0.3 eV of their top, the valence bands have maxima at the zone-boundary point k = (0, 0.5, 1) (3 valleys) and at Γ (one valley, shared by 2 bands, 0.07 eV lower). Here k is in the reciprocal axes of the conventional cell. Valleys with a barrier of under 15 meV between them count as one.", "The highest power factor is sought among the dopings of 10¹⁷ to 10²¹ per cm³ that give the coefficient the carriers' own sign, and leave the Fermi level within 0.5 eV of the gap. At 300, 600 and 900 K it is still rising at one of those limits."], "on_the_method": {"known_error": "In our only tests with gaps over 1 eV in r²SCAN, on three oxides and TiCoSb, whose gaps reach 2.2 eV, it fell short of all 14 measured coefficients, typically by a third."}}, "run_times": {"this_property": ["r²SCAN+SOC single point with band energies, 2 runs (10 atoms, 108 k-points): 6 s (bands at 49 k-points) and 10 s (bands at 153 k-points) on 16 vCPUs (AMD EPYC).", "BoltzTraP2, band interpolation and Boltzmann transport (10 atoms, 13 bands, 174 irreducible k-points): 8 s on 4 vCPUs (AMD EPYC).", "BoltzTraP2, band interpolation and search for valleys (10 atoms, 13 bands, 174 irreducible k-points): 4 s on 4 vCPUs (AMD EPYC).", "Together these used 5.1 vCPU-minutes."]}}